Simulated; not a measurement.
{"formula": "Rb3Cu2NiF9", "space_group": "C2", "property": "magnetic ground state among collinear orders", "method": {"name": "r²SCAN+U (U = 3 eV on Cu and 2.4 eV on Ni)", "program": "dft", "known_error": "On oxides and halides with a U in our tests, it told rightly whether a magnet has a net moment or is an antiferromagnet in 158 of 184, missed measured ordered moments by 0.3 μB on average, and gave an order to 10 of 11 that really have none. Its competing phases and elements may have used any of our builds. Put on one zero, their energies agreed within 0.13 meV per atom in nine of ten, but about one magnetic run in fifty ended in another state."}, "notes": ["The moments are spins alone, and a site's is that within a sphere whose radius is about 0.4 of its atom's shortest bond.", "A label such as F5 counts that element's sites, in the structure's order.", "In our tests on five chlorides and bromides, the gap in r²SCAN with a U was up to 1.5 eV too narrow. We have tested no fluoride, whose gap may be several eV too narrow.", "Where Cu is beyond divalent, the gap and the moments can be false: r²SCAN with a U gave both to LaCuO₃, whose films are paramagnetic metals (Wang et al., arXiv:2504.07369, 2025).", "With a U, an order of the d orbitals can distort a crystal far more than it really does."], "caution": "Some of these results are doubtful; see the notes after them.", "values": {"magnetic_order": "antiferromagnetic", "kind_of_order_is_decided_in_this_method": true, "net_moment_μB_per_formula_unit": 0.0, "site_moments_μB": {"Cu": [0.78, -0.78], "Ni": [1.72, -1.72], "F5": [0.05, -0.05], "F2": [0.03, -0.03]}, "list_of_orders": [{"order": "the ground state's order (spins opposed in all of the Cu–Cu pairs at 4.03 Å, all of the Cu–Ni pairs at 4.04 Å and all at 4.06 Å)", "energy_meV_per_magnetic_atom": -37}, {"order": "Cu opposed to Ni (spins opposed in none of the Cu–Cu pairs at 4.03 Å, all of the Cu–Ni pairs at 4.04 Å and all at 4.06 Å)", "energy_meV_per_magnetic_atom": -34}, {"order": "spins opposed in all of the Cu–Cu pairs at 4.03 Å, half of the Cu–Ni pairs at 4.04 Å and all at 4.06 Å", "energy_meV_per_magnetic_atom": -31}, {"order": "parallel spins", "energy_meV_per_magnetic_atom": 0}]}, "structure": {"cell": {"a": 9.929, "b": 5.861, "c": 7.121, "beta": 91.75}, "sites": [["Rb", "2a", 0, 0, 0], ["Rb", "4c", 0.1679, 0.5136, 0.6685], ["Cu", "4c", 0.1634, 0.5044, 0.172], ["Ni", "2b", 0, 0.0186, 0.5], ["F", "2a", 0, 0.4908, 0], ["F", "4c", 0.0775, 0.7813, 0.3399], ["F", "4c", 0.0843, 0.2731, 0.3309], ["F", "4c", 0.1707, 0.0153, 0.6645], ["F", "4c", 0.2412, 0.7221, 0.0128]], "relaxed_in": "r²SCAN+U (U = 3 eV on Cu and 2.4 eV on Ni)", "starting_structure": "a calculated one from the Alexandria database"}, "ground_state": {"method": "r²SCAN+U", "program": "dft", "energy_above_hull_meV_per_atom": 13}, "notes_on_the_results": {"notes": ["By their coarse meshes of k-points, the list's energies can be several meV off.", "The crystal's relaxation began in space group P-3m1 with 15 atoms in the primitive cell, and didn't keep that symmetry.", "Spins are opposed in all of the Cu–Cu pairs at 4.01 Å and in all of the Cu–Ni pairs at 4.02 Å. The spins form alternating (001) layers, 2.4 Å apart. The pairs that F bridges at over 140° are Cu–F–Cu at 4.01 Å (175°) and 4.22 Å (177°), all opposed; and Cu–F–Ni at 4.02 to 4.17 Å (177 to 179°), all opposed.", "This is the lowest state found from 13 collinear starts. The list's distances and energies, per Cu or Ni atom, are from rougher runs with fewer k-points, on the structure relaxed from parallel spins. With the two compared states relaxed and with the full k-points, this state lies 38 meV per Cu or Ni atom below parallel spins. The list leaves out further states, from −25 up.", "The electrons with a U may settle in several states, and this is the lowest that a search found in this cell. The orbitals with a U have less symmetry than the starting structure, and the atoms were free to follow. A run that starts from free atoms' orbitals, with high parallel spins, ends instead in another insulating state. That lies 42 meV per atom above the lowest state that a search of the orbitals finds, with both on a starting guess that a learned potential had relaxed and DFT hadn't."]}}